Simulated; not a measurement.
{"formula": "CuVO3", "space_group": "R-3", "property": "point defect", "of": {"defect": "Dy on Cu's site"}, "method": {"name": "HSE06 supercell at one k-point, with the atoms held where r²SCAN left them after a search in PBEsol, and corrected for its size, with the 4f electrons of Dy held in the core, as many as Dy³⁺ has", "program": "VASP 6.6.1, with our DFT code for the band gap and the permittivities, and pydefect 0.10.1 for the correction", "known_error": "This sort of defect wasn't checked systematically, but donors' levels deeper than 0.1 eV were 0.3 eV from measured ones on average, and anion vacancies' 0.5 eV; any level at which the 4f shell of Dy gains or loses an electron is missing, and so is any charge that needs one."}, "notes": ["Charges from +2 to 0 were calculated, in a supercell of 80 atoms whose images lie 9.9 Å apart. There, at one mean-value k-point, away from Γ, VASP relaxed nine defect structures with PBEsol, and then, with r²SCAN, the best at each charge that the defect held. A relaxation stops, often at its first step in the second functional, once it is predicted to gain under 4 meV more in the first or 8 meV in the second, and that gain is counted. One that runs out of steps may have up to 50 meV left. The size correction (after Kumagai and Oba) uses a static permittivity of 17 to 46 by axis.", "The remaining notes are on the crystal's structure and ground state.", "r²SCAN puts Cu's and Ag's filled d levels too high, so such a compound's gap is typically 0.8 to 1.5 eV too narrow, and can close."], "caution": "Some of these results are doubtful; see the notes after them.", "structure": {"cell": {"a": 4.929, "c": 14.059}, "sites": [["Cu", "6c", 0, 0, 0.1415], ["V", "6c", 0, 0, 0.3552], ["O", "18f", 0.0078, 0.37, 0.9237]], "relaxed_in": "r²SCAN", "starting_structure": "a calculated one from the Materials Project"}, "values": {"stable_charges": null, "transition_levels": null}, "ground_state": {"method": "r²SCAN", "program": "our DFT code", "energy_above_hull_meV_per_atom": 0, "magnetic_order": "none"}, "notes_on_the_results": {"notes": ["VASP then ran HSE06 on two of the defect's structures and on the perfect cell, with the atoms held. Those are the states that were stable in r²SCAN or might become so, and the hybrid hasn't tested any other charge. The valence-band top is the perfect cell's highest level, moved by r²SCAN's step from its k-point to the true top, and the gap of 1.5 eV is HSE06's by our DFT code.", "Its levels in HSE06 aren't settled, since not every run finished soundly.", "Counting from the valence-band top, the study from r²SCAN's energies, in the same gap, has (+2/+1) shallow, about 0.088 eV from the conduction-band bottom by a hydrogen-like model; (+1/0) shallow, about 0.022 eV from the conduction-band bottom by a hydrogen-like model.", "These further numbers aren't settled. HSE06 has only a state at a charge of +2, and so no level."]}, "run_times": {"this_property": ["Our DFT code, r²SCAN single point (10 atoms, 98 k-points): 5 s on 4 vCPUs (AMD EPYC).", "Our DFT code, HSE06 single point with band energies (10 atoms, 196 k-points, bands at 6 k-points): 85 s on 16 vCPUs (AMD EPYC).", "Our DFT code, r²SCAN single point with band energies (10 atoms, 200 k-points, bands at 4 k-points): 5 s on 4 vCPUs (AMD EPYC).", "Our DFT code, r²SCAN DFPT Γ-point phonons, permittivity and Born charges with their ground state (10 atoms, 432 k-points, further k-points of its own for the field's response): 3.4 min on 4 vCPUs (Intel Xeon Platinum 8259CL).", "pydefect, finite-size charge corrections, 6 runs: 2 to 3 s each on 4 vCPUs, summing to 16 s.", "Its runs, timed or not, include those on the perfect crystal, and the semilocal search for the defect's structures."]}}